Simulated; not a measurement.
{"property": "core-level binding energies and their shifts (XPS)", "surface": "Ir(111), with a quarter layer of O in fcc hollows (2×2)", "species": "B2H6 (diborane), after a reaction on the surface. It is split into B2H4 (bonded to the surface's Ir and O) and 2 × H (bonded to the surface's Ir). Within the adsorbate 2 B–H bonds opened. Within the slab 2 Ir–O bonds opened.", "structure_from": "r²SCAN+rVV10 in our DFT code relaxed it, after a search with a learned potential. That search was for the whole adsorbate and met this product on the way, so other products may lie lower, and the barrier to it wasn't calculated. In that functional it lies at -2.37 eV from the clean slab and the free adsorbate.", "series": ["Core levels of the products of the adsorption of B2H6 on metals with adsorbed O, changing the metal, with its usual cover of O"], "slab": "The slab was cut from the bulk crystal, with 4 atomic layers. The lowest 2 are held at the bulk's places. Here its cell has 64 Ir, 4 O, 2 B and 6 H in all, on 1.02 nm², which makes 0.98 of the added species per nm².", "definition": "A binding energy is the energy that takes one electron out of that atom's core shell, with the other electrons relaxed and the nuclei held, as in the main line of an X-ray photoelectron spectrum (XPS). It counts from the Fermi level. For a shift from a gas, the clean face's work function is added. A shift is this line less the other, so that a positive one is a higher binding energy. Its initial-state part is the change in the depth of the shell's Kohn–Sham level without a hole, and its final-state part is the rest, which is negative where the hole is better screened. Satellites, multiplets and vibrations are left out.", "method": "Plane-wave PAW DFT in VASP 6.6.1, in r²SCAN, RPBE and PBEsol, all on that one structure, with a cutoff of 450 eV, real-space projectors, Gaussian smearing of 0.15 eV, a shifted 3×3 mesh, and the Coulomb kernel cut off across the vacuum. The PAW files are Ir, O, B and H. Each energy is the difference of two self-consistent total energies, with and without the hole (ΔSCF). The hole is spherical and has no spin, and the rest of the core is frozen. The runs have no spin. The electron goes to the Fermi level. Our own classical correction, for a charge and its mirror image with the calculated dipole, takes out the repulsion of the hole's periodic images. Charges are Bader's, from critic2, and count the hole's own. They're only a rough guide to a shift, since a hole makes its atom's basin swell, and the border between two atoms of one element moves easily. So a species' gain of Bader electrons overstates what the hole draws from the slab, most of all where its atom is bonded to the surface. A bond here is a distance within about 0.4 Å of the sum of two covalent radii.", "scale": "The calculation gives only differences, so each functional is made to match one measured line of each element, which no shift depends on: B 1s at 199.98 eV in BCl3 gas (as given by Beach, 1985); Ir 4f7/2 at 60.8 eV from the Fermi level in iridium (as given by the X-Ray Data Booklet); O 1s at 539.9 eV in H2O gas (as given by Ozaki et al., 2016).", "known_errors": "Our lab check was on faces of metals, clean and with atoms or small molecules. r²SCAN missed 19 measured shifts of the substrate's own top atoms by 0.07 eV on average, or 20% of their mean size (RPBE by 0.06 eV and PBEsol by 0.06 eV), and by 0.1 at most, and had the right sign in 15 of the 15 of 0.2 eV or more. It missed 34 binding energies by 0.20 eV on average, or 0.05% (RPBE by 0.26 eV and PBEsol by 0.27 eV), and by 0.7 at most. In a change of those from one species or surface to another it missed by 0.29 eV, or 23% of the changes' mean size. That met our own marks. It had no case like this one, with such a species on this sort of substrate, so these values' errors may be larger. On the molecules by which we chose the PAW files, r²SCAN's shifts differed on average from those of all-electron PySCF, whose whole core relaxes, by 0.10 eV for B (3%; 5 molecules; 0.12 eV in the final-state part alone) and 0.03 eV for O (2%; 8 molecules; 0.05 eV in the final-state part alone). No all-electron calculation has tested the frozen core of Ir. In tests on Al, Cu or Ru, a line moved by 0.02 eV on average and 0.07 at most with the holes twice as far apart, at the same coverage (6 holes, in PBEsol); by 0.01 eV on average and 0.02 at most with a finer k-mesh (6 holes, in PBEsol); by 0.04 eV on average and 0.14 at most with a cutoff of 600 eV and exact projectors (6 holes, in r²SCAN). At the top of a tall species the holes' distance moved one by 0.11 eV. No thicker slab of a metal was tested. No shift of a surface species from a free molecule was checked against measurements, and such a one also has the error of the face's vacuum level. The lines are for this coverage, and include the field of the species in the other cells. In three PBEsol tests outside metals, a quarter of the coverage moved a line by 0.14 to 0.37 eV, or 14 to 27% of the species' change to the vacuum level. A line also depends on its structure: bonds 0.02 Å shorter moved one molecule's Hf 4f by 0.22 eV.", "substrate": {"about": "Its own lines are of a hole in a supercell of 64 atoms of the bulk crystal, at the slab's calculated lattice. The scales' crystals have lattices of their own, so even a pure metal's line can differ a little from the one that sets its scale.", "binding_energy_eV": {"Ir 4f7/2": {"r²SCAN": 60.81, "RPBE": 60.81, "PBEsol": 60.81}}, "clean_face's_work_function_eV": {"r²SCAN": 5.71, "RPBE": 5.47, "PBEsol": 5.73}, "work_function_with_the_species_in_r²SCAN_eV": 6.01}, "lines": [{"line": "B 1s", "atom": "B1", "which_is": "B in B2H4, bonded to 2 H and B, and to O and Ir of the surface", "atoms_like_it_with_itself": 1, "bond_lengths_ang": {"H": [1.4, 1.4], "B": [1.78], "surface O": [1.35], "surface Ir": [2.17]}, "height_over_the_clean_face's_outermost_heavy_atom_ang": 0.8, "binding_energy_eV": {"r²SCAN": 189.86, "RPBE": 190.22, "PBEsol": 190.13}, "shifts": [{"from": "free B2H6's B bonded to 4 H and B", "eV": {"r²SCAN": -1.23, "RPBE": -1.42, "PBEsol": -1.15}, "initial-state_part_in_r²SCAN_eV": 2.11, "final-state_part_in_r²SCAN_eV": -3.34}], "in_r²SCAN": {"bader_charge_without_and_with_the_hole_e": [1.68, 0.62], "species'_gain_of_bader_electrons_with_the_hole": 1.27, "correction_for_the_hole's_images_already_included_eV": -0.02}}, {"line": "B 1s", "atom": "B2", "which_is": "B in B2H4, bonded to 4 H and B", "atoms_like_it_with_itself": 1, "bond_lengths_ang": {"H": [1.19, 1.19, 1.28, 1.28], "B": [1.78]}, "height_over_the_clean_face's_outermost_heavy_atom_ang": 2.4, "binding_energy_eV": {"r²SCAN": 188.03, "RPBE": 188.47, "PBEsol": 188.25}, "shifts": [{"from": "free B2H6's B bonded to 4 H and B", "eV": {"r²SCAN": -3.06, "RPBE": -3.16, "PBEsol": -3.03}, "initial-state_part_in_r²SCAN_eV": -0.44, "final-state_part_in_r²SCAN_eV": -2.62}], "in_r²SCAN": {"bader_charge_without_and_with_the_hole_e": [1.77, -0.22], "species'_gain_of_bader_electrons_with_the_hole": 0.56, "correction_for_the_hole's_images_already_included_eV": -0.13}}, {"line": "Ir 4f7/2", "atom": "Ir3", "which_is": "surface Ir bonded to H and 9 Ir, and to B of the species", "atoms_like_it_with_itself": 1, "bond_lengths_ang": {"H": [1.74], "Ir": "2.69 to 2.83", "species B": [2.17]}, "height_over_the_clean_face's_outermost_heavy_atom_ang": -1.1, "binding_energy_eV": {"r²SCAN": 60.5, "RPBE": 60.51, "PBEsol": 60.49}, "shifts": [{"from": "the substrate's own line", "eV": {"r²SCAN": -0.31, "RPBE": -0.3, "PBEsol": -0.32}, "initial-state_part_in_r²SCAN_eV": -0.51, "final-state_part_in_r²SCAN_eV": 0.2}], "in_r²SCAN": {"bader_charge_without_and_with_the_hole_e": [-0.18, -0.34], "correction_for_the_hole's_images_already_included_eV": 0.0}}, {"line": "O 1s", "atom": "O4", "which_is": "surface O bonded to Ir, and to B of the species", "atoms_like_it_with_itself": 1, "bond_lengths_ang": {"Ir": [2.02], "species B": [1.35]}, "height_over_the_clean_face's_outermost_heavy_atom_ang": 0.8, "binding_energy_eV": {"r²SCAN": 529.29, "RPBE": 529.42, "PBEsol": 529.57}, "in_r²SCAN": {"bader_charge_without_and_with_the_hole_e": [-1.25, -0.83], "correction_for_the_hole's_images_already_included_eV": -0.02}}, {"line": "Ir 4f7/2", "atom": "Ir5", "which_is": "surface Ir bonded to H, O and 9 Ir", "atoms_like_it_with_itself": 1, "bond_lengths_ang": {"H": [1.8], "O": [2.06], "Ir": "2.65 to 2.81"}, "height_over_the_clean_face's_outermost_heavy_atom_ang": -1.2, "binding_energy_eV": {"r²SCAN": 60.63, "RPBE": 60.64, "PBEsol": 60.64}, "shifts": [{"from": "the substrate's own line", "eV": {"r²SCAN": -0.17, "RPBE": -0.17, "PBEsol": -0.17}, "initial-state_part_in_r²SCAN_eV": -0.23, "final-state_part_in_r²SCAN_eV": 0.06}], "in_r²SCAN": {"bader_charge_without_and_with_the_hole_e": [0.22, 0.06], "correction_for_the_hole's_images_already_included_eV": 0.0}}, {"line": "Ir 4f7/2", "atom": "Ir6", "which_is": "surface Ir bonded to H and 9 Ir", "atoms_like_it_with_itself": 1, "bond_lengths_ang": {"H": [1.59], "Ir": "2.69 to 2.74"}, "height_over_the_clean_face's_outermost_heavy_atom_ang": -1.2, "binding_energy_eV": {"r²SCAN": 60.41, "RPBE": 60.42, "PBEsol": 60.4}, "shifts": [{"from": "the substrate's own line", "eV": {"r²SCAN": -0.4, "RPBE": -0.39, "PBEsol": -0.4}, "initial-state_part_in_r²SCAN_eV": -0.57, "final-state_part_in_r²SCAN_eV": 0.17}], "in_r²SCAN": {"bader_charge_without_and_with_the_hole_e": [0.0, -0.19], "correction_for_the_hole's_images_already_included_eV": 0.0}}], "agreement_of_the_functionals": {"shifts_whose_sign_they_agree_on": 5, "shifts_whose_sign_they_disagree_on": 0, "their_mean_span": "0.09 eV, or 9% of the shifts' mean size"}, "clean_face's_top_atoms'_binding_energies_in_r²SCAN_eV": ["O bonded to 3 Ir, 0.0 Å deep: 530.22", "Ir bonded to O and 9 Ir, 1.2 Å deep: 60.71", "Ir bonded to 9 Ir, 1.3 Å deep: 60.08", "Ir bonded to 12 Ir, 3.4 Å deep: 60.88"], "structure": {"about": "In Å, with z along the outward normal. The atoms with lines are numbered, and the rest of the species and the slab's nearest atoms follow.", "cell_ang": [[10.844, 0.0, 0.0], [-5.422, 9.391, 0.0], [0.0, 0.0, 22.0]], "atoms": ["B1 0.00 0.00 0.00", "B2 0.53 -0.72 1.54", "Ir3 0.40 -0.94 -1.92", "O4 -0.68 1.16 -0.06", "Ir5 1.70 -3.32 -1.98", "Ir6 -2.33 -0.98 -2.04", "H 1.17 0.07 0.77", "H 1.14 -1.74 1.53", "H -0.54 -0.95 0.87", "H 0.23 -0.12 2.53", "H -2.49 -0.99 -0.46", "H 1.16 -2.05 -0.82", "Ir -0.95 1.38 -2.05", "O 3.15 -4.12 -0.77", "Ir -0.95 -3.33 -2.05", "Ir -0.95 -0.21 -4.22", "Ir 0.40 -5.67 -2.09", "Ir -3.65 -0.20 -4.26", "Ir 3.10 -0.95 -2.09", "Ir -2.30 -2.54 -4.26", "Ir -3.73 -3.31 -2.02", "Ir -5.04 -1.04 -2.02", "Ir 0.40 -2.56 -4.24", "Ir 1.80 1.40 -2.11", "Ir -3.65 1.41 -2.03", "Ir 3.10 -5.69 -2.04", "Ir 1.76 -4.89 -4.26", "Ir 3.11 -2.54 -4.26", "Ir 1.75 -0.21 -4.26", "Ir 4.51 -3.31 -2.02", "O -5.04 0.58 -0.79", "O -2.35 -4.11 -0.77", "Ir 0.41 3.70 -2.10"]}, "run_times": ["the ground state of a slab in VASP, in PBEsol and then RPBE and then r²SCAN (76 atoms): 2,533 s on 16 vCPUs (AMD EPYC).", "a core hole of a slab in VASP, in PBEsol and then RPBE and then r²SCAN, 6 runs (76 atoms): 2,099 to 4,449 s each on 16 vCPUs (AMD EPYC, Intel Xeon)."]}